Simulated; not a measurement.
{"formula": "Ca2HgUS6", "space_group": "R3", "property": "effective masses", "method": {"name": "r²SCAN+rVV10 without spin–orbit coupling or phonons, as the bare bands' conductivity masses, averaged over each edge's carriers at 300 K", "program": "The DFT code and BoltzTraP2 26.3.1"}, "notes": ["A carrier's mass is the harmonic mean over directions.", "The distance to the next band is the least at one k-point, among the states within 0.1 eV of the edge.", "A density-of-states mass gives the effective density of states at 300 K, and can lie under the conductivity mass where a band isn't parabolic.", "Values are capped at 50 mₑ. A heavier mass is only rough, and the interpolation's noise can make it far too light.", "In reality an actinide's 5f bands are much changed by spin–orbit coupling and by correlation, which are left out, so the figures for any edge that is made of them are only a rough guide.", "Coordinates of k are in the reciprocal axes of the conventional cell.", "The remaining notes are on the crystal's structure and ground state.", "The gap in r²SCAN+rVV10 is typically 20 to 30% too narrow, by our tests.", "With spin–orbit coupling a gap in r²SCAN+rVV10 is usually too narrow, so it needn't be nearer the real one than the gap without."], "caution": "Some of these results are doubtful; see the notes after them.", "values": {"electron_mass_mₑ": "over 50", "electron_masses_by_direction_mₑ": {"in the ab plane": "over 50", "along c": "over 50"}, "electron_density_of_states_mass_mₑ": 39, "effective_density_of_conduction_states_at_300_K_per_cm3": 6.2e+21, "conduction_bottom_at": "zone-boundary point k = (0.5, 0, 0.5)", "distance_to_the_next_conduction_band_eV": 0.24, "hole_mass_mₑ": 2.4, "hole_masses_by_direction_mₑ": {"in the ab plane": 2.2, "along c": 3.1}, "hole_density_of_states_mass_mₑ": 3.3, "effective_density_of_valence_states_at_300_K_per_cm3": 1.5e+20, "valence_top_at": "near k = (0, 0, 0.79)", "distance_to_the_next_valence_band_eV": 0.0}, "structure": {"cell": {"a": 6.877, "c": 18.718}, "sites": [["Ca", "3a", 0, 0, 0], ["Ca", "3a", 0, 0, 0.4796], ["Hg", "3a", 0, 0, 0.2256], ["U", "3a", 0, 0, 0.7988], ["S", "9b", 0.0428, 0.3495, 0.3936], ["S", "9b", 0.0433, 0.6736, 0.5567]], "relaxed_in": "r²SCAN+rVV10", "starting_structure": "a calculated one from the Alexandria database"}, "ground_state": {"method": "r²SCAN+rVV10", "program": "dft", "energy_above_hull_meV_per_atom": 136, "magnetic_order": "none"}, "notes_on_the_results": {"notes": ["Electrons, whose edge lies at the zone-boundary point k = (0.5, 0, 0.5): 700 mₑ in the ab plane and 1900 along c, with a harmonic mean of 890. Their density-of-states mass, with all bands and valleys, is 39.2 mₑ. At the edge's own wavevector, the next band lies 0.29 eV higher. Among the states within 0.1 eV of the edge, that vertical distance falls to about 0.24 eV.", "The gap of these bands, 1.28 eV, is well under HSE06's with spin–orbit coupling, 2.14, so their edges may be other states than the real ones, or have other shapes."], "on_the_method": {"known_error": "We have no test on bands as narrow as its electrons', whose masses depend strongly on the functional, and whose real carriers often hop as small polarons."}}, "run_times": {"this_property": ["r²SCAN+rVV10 single point with band energies, 3 runs (10 atoms, 50 k-points): from 16 s (bands at 6 k-points) to 31 s (bands at 40 k-points) on 4 vCPUs (Intel Xeon), summing to 66 s.", "r²SCAN+rVV10 single point with band energies, 4 runs (10 atoms, 50 k-points): from 18 s (bands at 95 k-points) to 36 s (bands at 320 k-points) on 16 vCPUs (Intel Xeon), summing to 1.9 min.", "BoltzTraP2, band interpolation and Boltzmann transport (10 atoms, 7 bands, 326 irreducible k-points): 27 s on 4 vCPUs (AMD EPYC).", "Together these used 37 vCPU-minutes."]}}